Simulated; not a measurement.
{"step": "SiClCH3* → SiCH3* + Cl*", "face": "C49-TiSi₂(021)", "about": "Part of a network of reactions for the thermal atomic layer deposition of TiSi2 on itself. The slab was cut from the crystal at rev-vdW-DF2's lattice (a = 3.537, b = 13.585, c = 3.572 Å), and is 8.6 Å thick, with its lowest 56% of atoms held and Si outermost. In rev-vdW-DF2 it had the lowest surface energy, by only 0.1%, of 34 endings of 9 low-index faces that aren't polar, each in its smallest cell, at chemical potentials midway between those of the film's equilibria with its two neighbouring solids. In rev-vdW-DF2's tests of this slab with Cl, CO and an adatom, a finer k-mesh than the energies' moved an energy of adsorption by up to 0.010 eV (0.7%), a wider cell (where the site was the same) by 0.01 eV (0.8%), and more held layers by 0.04 eV (3.3%), where the percentages are of those energies' mean size. By rev-vdW-DF2's static energies this ending would take up more Si even at the film's Si-poor limit, so a lone fragment here binds to a face that would probably be partly covered. The solid TiSi2 of a cycle's reactions is the usual form, against which this one's static energy is -0.015 eV an atom in rev-vdW-DF2. The film is taken to be this form of the crystal, though it may grow in another, or be amorphous.", "method": "Plane-wave PAW DFT in our DFT code. rev-vdW-DF2 made the structures and vibrations, from starts that learned potentials proposed, and r²SCAN+rVV10, optB88-vdW and RPBE are single points on those structures. optB88-vdW is close kin to rev-vdW-DF2, so their agreement shows little, and RPBE has no dispersion, so it binds large fragments too weakly. A star marks what is adsorbed. Each fragment is alone in its cell on a clean face, where a film that grows is crowded and rough. Energies are electronic, with no zero-point energy unless they say so. The slab is Ti30Si60, with its lowest 50 atoms held, in a cell of 1.36 nm² by 25 Å, with a dipole correction. Its k-mesh is 2×2 shifted for structures and 3×3 for energies, which are extrapolated from a Gaussian smearing of 0.2 eV. Each energy had a search for lower electronic states. rev-vdW-DF2's also tested for a magnet, and the other methods have spin only where it found one. Wavenumbers are with the slab held still, so by the reduced mass the stretch of a bond to one of its atoms is too low, by up to about half where that atom is much the lighter. Reactants and products are each at their lowest found, and apart, from runs that aren't among those timed here. Atoms count as bonded within 1.22 times the sum of their covalent radii plus 0.1 Å, and hollows of different stacking aren't told apart.", "search": "The learned potential PET-MAD began 18 scans and 40 guesses with the bonds half made, and refined the lowest, which it also tried at 24 other places. Another learned potential climbed from 32 copies of the lowest tops. DFT tried 3 of the lowest paths, and a lower one may exist. Moves between sites and conformers are taken to be faster than the step. One calculator jumped between all these structures, which is the likely cause of any warning on its trajectory's energy.", "known_errors": ["Against 15 barriers of small molecules on Ru, Rh, Ir and NiAl, derived from measurements (three are those of functionals that match molecular beams, one of them RPBE), the mean absolute error was 0.41 eV (46% of the mean size) in rev-vdW-DF2, 0.50 (55%) in r²SCAN+rVV10, 0.35 (39%) in optB88-vdW and 0.16 (18%) in RPBE. On average rev-vdW-DF2 put the 7 from the gas 0.56 eV (77%) too low, the 5 splittings on the surface 0.29 eV (31%) too low and the 3 recombinations 0.28 eV (22%) too high. In rev-vdW-DF2, 29 differences between them of over 0.2 eV (0.87 on average) were 58% off, and 86% had the right sign. So rev-vdW-DF2 missed our pass mark (0.2 eV and 25%, with differences under 50% off and 85% right in sign). RPBE met it. Trends between faces are barely tested. No measured case had a halogen, a precursor or a large ligand, or was on Mo or a silicide.", "A random 162 steps were searched again on PET-MAD alone, about three times as hard and from another seed. In rev-vdW-DF2 its top was over 0.1 eV lower (about 14% of a typical barrier) in 24, and that much higher in 11. Only 10 of the lower ones were converged saddles that lead to the products, and those were at most 0.5 eV lower.", "As a test of the program alone, VASP made r²SCAN+rVV10 single points on the same structures for 1099 steps of smaller fragments without spin. Its barriers differed from our DFT code's by a mean 0.004 eV (0.6% of their mean size), and by at most 0.03."], "outcome": "The top is a saddle that was converged on DFT's forces, with a negative curvature along its mode. DFT relaxations from its two sides gave the structures before and after it. Those could stop at 0.05 eV/Å, so either may be a shelf and no true minimum.", "top_above_the_reactants_eV": {"rev-vdW-DF2": 0.27, "r²SCAN+rVV10": 0.39, "optB88-vdW": 0.3, "RPBE": 0.29, "range": "0.12 eV, 38% of their mean size (0.12 eV without RPBE)"}, "reaction_energy_eV": {"rev-vdW-DF2": -0.65, "r²SCAN+rVV10": -0.67, "optB88-vdW": -0.54, "RPBE": -0.5, "range": "0.17 eV, 29% of their mean size (0.13 eV without RPBE)", "signs": "agree"}, "rates": {"about": "By transition-state theory, at kT/h over the highest in free energy of the top and the two sides, with no tunnelling, diffusion or count of equivalent paths. Where two fragments meet, a constant is per site, and is to be multiplied by both coverages. The adsorbate's atoms vibrate harmonically on a rigid slab, with imaginary modes and those under 50 cm⁻¹ raised to that, which understates the entropy of what is loosely bound.", "°C": [200, 300, 400], "forward": {"rev-vdW-DF2_zero_point_change_to_the_top_eV": -0.02, "rev-vdW-DF2_prefactor_over_the_top_at_300_°C_per_s": "3.4e+12", "log10_rate_constant_per_s": {"rev-vdW-DF2": [9.9, 10.3, 10.7], "r²SCAN+rVV10": [8.6, 9.3, 9.8], "optB88-vdW": [9.5, 10.0, 10.4], "RPBE": [9.6, 10.1, 10.5], "range": [1.3, 1.0, 0.9], "range_without_RPBE": [1.3, 1.0, 0.9]}}, "backward": {"rev-vdW-DF2_zero_point_change_to_the_top_eV": 0.0, "rev-vdW-DF2_prefactor_over_the_top_at_300_°C_per_s": "5.2e+12", "log10_rate_constant_per_s": {"rev-vdW-DF2": [3.0, 4.7, 5.9], "r²SCAN+rVV10": [1.5, 3.5, 4.9], "optB88-vdW": [3.8, 5.4, 6.5], "RPBE": [4.3, 5.8, 6.8], "range": [2.8, 2.3, 1.9], "range_without_RPBE": [2.3, 1.9, 1.6]}}}, "in_rev-vdW-DF2": {"apart": {"SiClCH3*": "Si to 2 Si", "SiCH3*": "Si to 4 Si and 2 Ti", "Cl*": "Cl to 1 Si and 1 Ti"}, "along_the_path": {"before": {"eV_against_the_top_on_the_structures_mesh": -0.16, "parting_Si5–Cl6_Å": 2.11, "bonded": "Si to 2 Si and 1 Ti"}, "top": {"eV_against_the_top_on_the_structures_mesh": 0.0, "parting_Si5–Cl6_Å": 2.44, "bonded": "Si to 2 Si and 1 Ti; Cl to 1 Si"}, "after": {"eV_against_the_top_on_the_structures_mesh": -0.26, "parting_Si5–Cl6_Å": 3.68, "bonded": "Si to 2 Si and 1 Ti; Cl to 1 Si"}}, "at_the_top": {"bonds_to_the_slab_Å": {"Si5–Si(s)": [2.38, 2.53], "Si5–Ti(s)": [2.58], "Cl6–Si(s)": [2.4]}, "own_bonds_Å": {"C1–H2": 1.1, "C1–H3": 1.1, "C1–H4": 1.1, "C1–Si5": 1.89, "Si5–Cl6": 2.44}, "bader_charge_e": -0.34, "bader_charges_e": {"C1": -0.69, "H2": 0.04, "H3": 0.04, "H4": 0.04, "Si5": 0.91, "Cl6": -0.66}, "work_function_eV": {"clean": 4.95, "with_it": 4.77}, "d_band_centre_of_the_bonded_atoms_when_clean_eV": 1.01, "largest_move_of_a_slab_atom_Å": 0.17, "wavenumbers_cm-1": "69i 66 78 104 148 195 206 228 267 669 758 780 1218 1393 1395 2949 3031 3047", "structure_Å": "C1 0.00 0.00 2.79; H2 -0.58 -0.53 3.55; H3 0.98 -0.48 2.66; H4 0.15 1.04 3.11; Si5 -0.95 -0.01 1.15; Cl6 -3.06 0.43 2.28; Ti(s) -1.62 0.33 -1.32; Si(s) 1.01 0.59 -0.34; Si(s) -1.39 -2.11 0.14; Si(s) -3.95 0.20 0.06"}}, "run_times": ["a search for a fragment's poses with the learned potential PET-MAD (96 atoms): 471 s on 16 vCPUs (AMD EPYC).", "a search for a step's saddles with the learned potential PET-MAD (96 atoms): 1,311 s on 16 vCPUs (Intel Xeon).", "rev-vdW-DF2 search for a saddle and its ends in our DFT code, with the learned potential PET-MAD choosing the steps (96 atoms): 1,252 s on 16 vCPUs (AMD EPYC).", "rev-vdW-DF2 relaxation of a slab in our DFT code (90 atoms): 52 s on 16 vCPUs (Intel Xeon).", "rev-vdW-DF2 single point on a slab in our DFT code, with a search for lower electronic states, 3 runs (90 to 96 atoms): 31 to 558 s each on 16 vCPUs (AMD EPYC, Intel Xeon).", "r²SCAN+rVV10 single point on a slab in our DFT code, with a search for lower electronic states, 2 runs (90 to 96 atoms): 119 to 241 s each on 16 vCPUs (AMD EPYC, Intel Xeon).", "optB88-vdW single point on a slab in our DFT code, with a search for lower electronic states, 2 runs (90 to 96 atoms): 33 to 62 s each on 16 vCPUs (AMD EPYC).", "RPBE single point on a slab in our DFT code, with a search for lower electronic states, 2 runs (90 to 96 atoms): 44 to 47 s each on 16 vCPUs (AMD EPYC).", "searches for saddles and their ends with a learned potential, and not DFT (96 atoms): 20 s on one shared H100.", "rev-vdW-DF2 force constants of an adsorbate by finite differences in our DFT code (96 atoms): 573 s on 16 vCPUs (AMD EPYC)."]}